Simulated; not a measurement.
{"formula": "FeTeS", "space_group": "Pmn2_1", "property": "orbital make-up of the electronic states", "method": {"name": "r²SCAN, with Löwdin's projections of the states", "program": "our DFT code", "known_error": "In our tests on 61 crystals, our DFT code and VASP agreed within 0.05 eV on a centre and 1 point on a share nine times in ten, but another choice of orbitals often changes a share by 10 to 60% of itself, and typically moves a centre by 0.1 eV, or by 0.3 for an early metal's d and 0.7 for a metal's p."}, "notes": ["Our DFT code projects the states on free atoms' orbitals, made orthogonal by Löwdin's method, and our own script averages over energy, so counts and shares are approximate.", "A shell's centre is the mean energy of the middle 80% of its filled states, over all its element's atoms, and its marks are the means around their 10% and 90% points. Its count includes its share of the bonds, so a formally empty shell has one too.", "Energies are from the valence-band top, and states are counted down to −12 eV, or −17 for Te 5s, Te 5p and S 3p. A shell may have gaps between its marks, so its centre is a mean and needn't be a level. Weight in a distant band can pull a mark far out, and the centre too.", "The shares of the highest filled and the lowest empty state are means over any states that are degenerate with them. Those within 0.3 eV can differ, since a flatter band nearby can outweigh that state.", "The rest of the states lies in shells that aren't named, such as most elements' outer s, or in no orbital, as between the atoms. Most metals' empty p shells aren't projected on, so their neighbours' counts and shares take in part of that weight.", "These states are calculated without spin–orbit coupling, which would split Te 5p."], "caution": "The crystal's structure or ground state is in some doubt; see the notes after the results.", "structure": {"cell": {"a": 3.657, "b": 4.843, "c": 5.852}, "sites": [["Fe", "2a", 0, 0.2242, 0], ["Te", "2a", 0, 0.4643, 0.3736], ["S", "2a", 0, 0.0376, 0.6354]], "relaxed_in": "r²SCAN", "starting_structure": "a calculated one from the Open Quantum Materials Database"}, "values": {"filled_shells": {"Fe 3d": {"electrons_per_atom": 7.0, "centre_eV": -1.46, "lower_mark_eV": -4.1, "upper_mark_eV": -0.5}, "Te 5s": {"electrons_per_atom": 1.8, "centre_eV": -12.12, "lower_mark_eV": -14.7, "upper_mark_eV": -8.2}, "Te 5p": {"electrons_per_atom": 3.9, "centre_eV": -4.19, "lower_mark_eV": -7.8, "upper_mark_eV": -1.5}, "S 3p": {"electrons_per_atom": 4.5, "centre_eV": -4.45, "lower_mark_eV": -6.9, "upper_mark_eV": -2.0}}, "shares_within_0.3_eV_of_the_valence_band_top_percent": {"Fe 3d": 62, "Te 5p": 17, "S 3p": 16, "the rest": 4}, "shares_within_0.3_eV_of_the_conduction_band_bottom_percent": {"Fe 3d": 65, "Te 5p": 13, "S 3p": 10, "Te 5s": 4, "the rest": 7}, "shares_of_the_highest_filled_state_percent": {"Fe 3d": 45, "Te 5p": 26, "S 3p": 25, "the rest": 5}, "shares_of_the_lowest_empty_state_percent": {"Fe 3d": 50, "Te 5p": 27, "S 3p": 10, "the rest": 13}}, "ground_state": {"method": "r²SCAN", "program": "our DFT code", "energy_above_hull_meV_per_atom": 171, "magnetic_order": "none"}, "notes_on_the_results": {"notes": ["The remaining notes are on the crystal's structure and ground state.", "Without spin–orbit coupling, a narrow gap in r²SCAN of a compound of Sb, Te, Hg or Tl can be too wide as well as too narrow."]}, "run_times": {"this_property": ["Our DFT code, r²SCAN single point with density of states (6 atoms, 240 k-points, 1,800-point k-mesh for the density of states): 17 s on 16 vCPUs (AMD EPYC)."]}}